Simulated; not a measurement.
{"formula": "Y4Ni3Bi8", "space_group": "P-4m2", "property": "orbital make-up of the electronic states", "method": {"name": "r²SCAN+rVV10, with Löwdin's projections of the states", "program": "our DFT code", "known_error": "In our tests on 61 crystals, our DFT code and VASP agreed within 0.05 eV on a centre and 1 point on a share nine times in ten, but another choice of orbitals often changes a share by 10 to 60% of itself, and typically moves a centre by 0.1 eV, or by 0.3 for an early metal's d and 0.7 for a metal's p."}, "notes": ["Our DFT code projects the states on free atoms' orbitals, made orthogonal by Löwdin's method, and our own script averages over energy, so counts and shares are approximate.", "A shell's centre is the mean energy of the middle 80% of its filled states, over all its element's atoms, and its marks are the means around their 10% and 90% points. Its count includes its share of the bonds, so a formally empty shell has one too.", "Energies are from the Fermi level, and states are counted down to −12 eV, or −17 for Y 4d, Bi 6s and Bi 6p. A shell may have gaps between its marks, so its centre is a mean and needn't be a level. Weight in a distant band can pull a mark far out, and the centre too.", "Densities of states are of both spins, and are converged to about 5%, except beside narrow peaks and in dips. Those at the Fermi level are averaged over about 0.1 eV, so beside a steep edge they take in its tail.", "The rest of the states lies in shells that aren't named, such as most elements' outer s, or in no orbital, as between the atoms. Most metals' empty p shells aren't projected on, so their neighbours' counts and shares take in part of that weight.", "The d shell of Y is wide enough to take in part of the neighbours' states, so its weight in the filled states and at the Fermi level can be too high.", "These states are calculated without spin–orbit coupling, which would split Bi 6p."], "values": {"filled_shells": {"Y 4d": {"electrons_per_atom": 2.1, "centre_eV": -2.4, "lower_mark_eV": null, "upper_mark_eV": -0.4}, "Ni 3d": {"electrons_per_atom": 9.0, "centre_eV": -1.71, "lower_mark_eV": -3.0, "upper_mark_eV": -0.7}, "Bi 6s": {"electrons_per_atom": 1.7, "centre_eV": -11.14, "lower_mark_eV": -12.5, "upper_mark_eV": -6.9}, "Bi 6p": {"electrons_per_atom": 3.5, "centre_eV": -2.93, "lower_mark_eV": -5.5, "upper_mark_eV": -0.8}}, "states_at_the_fermi_level_per_eV_per_atom": 0.49, "mean_states_per_eV_per_atom_in_ranges_from_the_fermi_level": {"−1.5 to 0 eV": 0.88, "−0.3 to 0 eV": 0.59, "0 to 0.3 eV": 0.47, "0 to 1.5 eV": 0.33}, "shares_at_the_fermi_level_percent": {"Bi 6p": 41, "Ni 3d": 27, "Y 4d": 25, "Bi 6s": 2, "the rest": 4}, "states_at_the_fermi_level_per_eV_per_atom_of_its_element": {"Y 4d": 0.47, "Ni 3d": 0.67, "Bi 6s": 0.022, "Bi 6p": 0.38}}, "structure": {"cell": {"a": 4.475, "c": 18.778}, "sites": [["Y", "2g", 0, 0.5, 0.1143], ["Y", "2g", 0, 0.5, 0.6128], ["Ni", "1a", 0, 0, 0], ["Ni", "1b", 0.5, 0.5, 0], ["Ni", "1c", 0.5, 0.5, 0.5], ["Bi", "2e", 0, 0, 0.2502], ["Bi", "2f", 0.5, 0.5, 0.2513], ["Bi", "2g", 0, 0.5, 0.432], ["Bi", "2g", 0, 0.5, 0.9271]], "relaxed_in": "r²SCAN+rVV10", "starting_structure": "a calculated one, made by putting other elements into a structure from the Materials Project or the Crystallography Open Database and relaxing it with the learned potential PET-OMat"}, "ground_state": {"method": "r²SCAN+rVV10", "program": "our DFT code", "energy_above_hull_meV_per_atom": 40, "magnetic_order": "none"}, "notes_on_the_results": {"notes": ["Part of Y 4d lies far down, among the s bands, which pull its lower mark down to −8.4 eV, so that isn't given as a value.", "Within 1.5 eV of the Fermi level the density of states, per eV and atom and averaged over about 0.1 eV, is highest (1.94) at the lower end of that range. Within 1.5 eV of the Fermi level it is lowest (0.25) at +1.40 eV."]}, "run_times": {"this_property": ["Our DFT code, r²SCAN+rVV10 single point with density of states (15 atoms, 192 k-points, 900-point k-mesh for the density of states): 82 s on 16 vCPUs (Intel Xeon)."]}}